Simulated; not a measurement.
{"material": "amorphous SiO₂/largely crystalline HfO₂ with an oxide layer of 50% Mo and 50% Ti", "family": "dipole layers between amorphous silica and largely crystalline hafnia", "design": {"dopant": "Mo", "codopant": "Ti", "share": 50}, "added_cations_1e14_per_cm2": {"Mo": 3.63, "Ti": 3.63}, "method": "Learned potentials made this structure. NEP89 quenched the two films, and PET-MAD relaxed them, and then, with every mass set to 25 u, melted the middle of the stack at 5000 K, held it at 3200 K for 4.5 ps, cooled it to 1400 K in 9 ps and then to 100 K, and relaxed it. r²SCAN at 500 eV (PAW, Γ point, dipole correction) then relaxed it for up to 12 steps, towards 0.12 eV/Å. Atoms tagged 0 stayed where the potentials put them, and those tagged 2 moved as one body. The undoped stacks' and crystalline oxides' values were calculated beforehand in the DFT code, with the same PAW files. A threshold shift is the vacuum step of a blank, which is the same stack with a layer of HfO₂, less this stack's.", "check_against_measurements": "This method missed its check: for six elements, differences between mean shifts were 0.32 V off, where 0.25 was allowed and predicting no change gives 0.44. That supports a large change's direction, and not its size. The other quantities are unchecked. No measured shift was compared for Mo. Measured with Ti alone, in other stacks: about +0.25 V for 1 nm of its oxide (Maeng et al., Applied Physics Letters 96, 082905, 2010).", "limits": "There is no silicon channel, gate metal or fixed charge, and the layer was put at the interface by hand. The potentials have no explicit long-range electrostatics. PET-MAD's energies favour large dipoles more than r²SCAN's do, so it probably exaggerates differences between layers. The slab's free faces can set its gap. The melt's height is fixed by an assumed volume for each oxide, which the added thickness mostly repeats.", "note": "This is one small glass. Its step scatters from glass to glass by 0.6 to 1.2 V, depending on the layer, so only the mean of many is a prediction. A state's shares are as the DFT code divides it among the atoms, and another division would give other shares.", "zero_of_the_shifts": "The blank only adds HfO₂ to HfO₂, which should shift nothing, yet its vacuum step lies 0.26 ± 0.05 V from that of the stack with no layer, for an unknown cause. So the zero of these shifts is unsure by about that much, and those from the blank were mostly more negative than the measured ones.", "threshold_shift_of_all_cells_V": {"mean": -0.268, "standard_error": 0.067, "cells": 127, "mean_from_the_stack_with_no_layer": -0.002}, "r2SCAN": {"vacuum_step_hafnia_less_silica_eV": -0.459, "slab_gap_eV": 2.023, "highest_filled_state_shares": {"O": 0.95, "Si": 0.0, "Hf": 0.05, "Ti": 0.0, "Mo": 0.0}, "lowest_empty_state_shares": {"O": 0.36, "Si": 0.0, "Hf": 0.01, "Ti": 0.12, "Mo": 0.51}, "threshold_shift_V": -1.163, "largest_force_left_eV_per_angstrom": 0.068, "dopants": {"Mo": {"effective_coordination_number": 4.31, "oxygen_bond_angstrom": 1.81, "share_of_its_oxygens_on_Si": 0.06, "share_of_its_oxygens_on_Hf": 0.44}, "Ti": {"effective_coordination_number": 4.41, "oxygen_bond_angstrom": 1.872, "share_of_its_oxygens_on_Si": 0.06, "share_of_its_oxygens_on_Hf": 0.5}}, "Si_O_Si_bridges": 47, "oxygens_on_one_Si": 2, "O_O_bonds": 0}, "structure_from_the_learned_potentials": {"cell_angstrom": [10.5, 10.5, 30.0], "elements": "O Si O Si O O O Si Si Si Si O O O O O O O Si O O O O O O O O Si Si O O O Si Si Si Si O O O O O Si O Si Si O O Si O O O Si Si Si O O Si O O O O O O O O O O Si Si O O Si O O O O Hf O Hf O Hf O O O O O O O Hf O O O O Hf O Hf Hf Hf Hf Hf O O O O O O O O Hf Hf O O O O O O O O Hf Hf O O Hf O Hf O O Hf O Hf O Hf O O Hf O Hf O Hf Hf O Hf O O O O Ti Mo O O Mo O O Ti Ti O O O O O O Mo O O O O O O O O Mo Ti", "tags": "1110001101110111100011001101110100101100111100011110000000010000010000011221121111111212211212212211222212111121112221121222222221121121221211221111111111111111111111111111", "positions_angstrom": [[8.349, 5.909, 12.109], [3.506, 2.287, 12.016], [6.589, 2.45, 10.103], [8.991, 2.382, 6.427], [5.299, 9.043, 7.326], [9.316, 6.219, 5.341], [3.441, 2.064, 10.423], [7.625, 0.119, 11.488], [4.609, 7.704, 7.909], [1.402, 3.748, 11.285], [6.485, 2.522, 11.743], [1.867, 0.029, 10.38], [9.418, 9.768, 7.689], [0.747, 2.22, 11.41], [7.168, 5.279, 9.833], [6.232, 9.33, 13.869], [4.216, 5.219, 9.71], [3.86, 3.095, 8.215], [1.38, 1.75, 6.786], [6.755, 5.609, 5.334], [2.741, 3.683, 12.271], [4.536, 7.746, 9.526], [10.026, 8.776, 5.34], [5.055, 3.831, 6.075], [6.557, 4.066, 12.12], [8.428, 0.685, 10.142], [8.08, 2.36, 7.781], [4.393, 6.557, 10.617], [9.855, 5.982, 11.494], [10.408, 7.417, 12.036], [10.437, 7.407, 7.539], [1.71, 6.26, 14.106], [5.292, 5.45, 6.007], [2.692, 6.386, 6.358], [2.741, 0.985, 9.429], [8.342, 5.941, 8.967], [5.724, 6.495, 11.548], [9.708, 5.805, 9.871], [0.071, 2.704, 6.7], [8.96, 0.892, 5.723], [1.866, 4.15, 9.777], [1.331, 0.714, 11.734], [0.353, 4.789, 11.925], [10.011, 8.913, 11.549], [9.948, 10.167, 6.191], [8.339, 5.241, 7.526], [8.464, 3.611, 5.508], [7.503, 1.526, 9.085], [8.493, 9.333, 11.949], [0.372, 10.072, 12.329], [2.672, 1.026, 12.667], [4.161, 2.634, 6.693], [5.199, 0.071, 7.841], [8.218, 5.172, 5.907], [0.951, 0.298, 6.188], [2.693, 2.35, 6.021], [10.4, 7.28, 5.908], [2.547, 5.174, 7.451], [3.906, 0.121, 8.82], [10.245, 8.828, 9.946], [8.208, 7.57, 8.808], [5.4, 6.366, 7.374], [3.919, 6.022, 5.324], [6.625, 0.3, 8.549], [1.715, 1.569, 8.35], [5.041, 2.028, 12.444], [4.995, 1.237, 6.715], [9.597, 8.398, 8.539], [3.162, 4.442, 8.779], [3.12, 7.67, 7.252], [1.366, 6.71, 5.507], [6.952, 5.458, 11.435], [10.022, 9.026, 18.824], [1.94, 9.669, 24.672], [1.941, 6.171, 24.676], [8.188, 6.079, 20.779], [9.104, 7.917, 17.318], [1.938, 2.668, 24.672], [1.428, 9.669, 18.936], [0.31, 6.145, 20.942], [4.252, 0.829, 20.593], [9.976, 6.187, 15.968], [5.338, 8.831, 16.313], [7.883, 7.911, 19.175], [0.494, 1.079, 19.046], [4.345, 4.421, 22.662], [8.245, 9.694, 20.882], [9.594, 4.426, 22.661], [3.091, 7.92, 24.248], [5.49, 9.635, 21.029], [2.981, 6.216, 20.706], [9.598, 7.919, 22.663], [0.326, 9.672, 21.017], [3.087, 0.919, 24.245], [6.866, 0.922, 22.859], [9.215, 4.927, 17.317], [0.505, 9.669, 23.142], [5.756, 6.17, 23.147], [9.435, 7.9, 20.522], [4.009, 7.948, 20.491], [9.591, 0.925, 22.66], [1.62, 4.421, 22.858], [9.631, 9.673, 24.61], [9.629, 2.673, 24.612], [5.448, 6.141, 21.026], [9.633, 6.171, 24.618], [7.491, 0.654, 15.293], [2.75, 8.201, 15.171], [9.464, 0.905, 20.559], [9.354, 4.352, 20.581], [6.87, 4.422, 22.856], [2.892, 2.161, 19.954], [8.178, 2.691, 20.889], [2.689, 10.15, 17.415], [4.341, 0.92, 22.662], [7.192, 6.17, 24.675], [4.382, 9.672, 24.62], [8.806, 3.34, 16.061], [4.109, 4.526, 20.552], [8.337, 0.921, 24.244], [5.393, 7.866, 19.081], [4.382, 6.168, 24.616], [8.341, 7.92, 24.246], [1.625, 7.92, 22.856], [3.087, 4.418, 24.246], [7.189, 2.673, 24.673], [6.872, 7.919, 22.858], [5.752, 2.672, 23.146], [7.191, 9.669, 24.673], [6.731, 2.626, 19.401], [0.454, 8.454, 16.584], [5.753, 9.67, 23.147], [1.92, 2.606, 17.307], [2.985, 9.811, 20.339], [0.502, 2.671, 23.143], [5.367, 2.68, 21.007], [8.339, 4.421, 24.246], [1.616, 0.92, 22.856], [6.745, 6.159, 19.311], [0.504, 6.172, 23.146], [8.025, 0.99, 19.096], [6.886, 9.723, 19.384], [4.347, 7.926, 22.665], [4.379, 2.67, 24.614], [6.403, 2.562, 17.269], [7.599, 1.527, 12.395], [3.624, 9.602, 15.99], [7.268, 2.431, 15.768], [10.046, 6.48, 18.634], [5.446, 4.455, 19.094], [6.925, 9.343, 15.574], [2.199, 7.819, 19.155], [4.478, 6.283, 14.12], [4.855, 10.185, 13.004], [1.196, 6.939, 15.951], [0.241, 2.716, 21.016], [8.157, 8.154, 15.307], [2.351, 4.411, 19.39], [5.524, 0.853, 19.086], [3.128, 6.644, 11.638], [7.703, 6.229, 17.352], [3.16, 7.093, 13.5], [3.753, 8.83, 12.798], [6.331, 3.234, 14.632], [1.821, 6.026, 17.337], [6.043, 10.251, 11.461], [7.6, 9.513, 17.34], [4.222, 0.242, 14.733], [10.459, 3.923, 18.744], [7.978, 4.281, 18.937], [1.448, 2.729, 18.903], [1.493, 6.125, 19.249]]}, "structure_after_r2SCAN": {"cell_angstrom": [10.5, 10.5, 30.0], "elements": "O Si O Si O O O Si Si Si Si O O O O O O O Si O O O O O O O O Si Si O O O Si Si Si Si O O O O O Si O Si Si O O Si O O O Si Si Si O O Si O O O O O O O O O O Si Si O O Si O O O O Hf O Hf O Hf O O O O O O O Hf O O O O Hf O Hf Hf Hf Hf Hf O O O O O O O O Hf Hf O O O O O O O O Hf Hf O O Hf O Hf O O Hf O Hf O Hf O O Hf O Hf O Hf Hf O Hf O O O O Ti Mo O O Mo O O Ti Ti O O O O O O Mo O O O O O O O O Mo Ti", "tags": "1110001101110111100011001101110100101100111100011110000000010000010000011221121111111212211212212211222212111121112221121222222221121121221211221111111111111111111111111111", "positions_angstrom": [[8.393, 5.845, 12.102], [3.565, 2.219, 12.054], [6.616, 2.434, 10.106], [8.991, 2.382, 6.427], [5.299, 9.043, 7.326], [9.316, 6.219, 5.341], [3.487, 2.021, 10.452], [7.754, 0.136, 11.462], [4.609, 7.704, 7.909], [1.455, 3.705, 11.31], [6.534, 2.504, 11.745], [1.881, 0.027, 10.386], [9.418, 9.768, 7.689], [0.781, 2.189, 11.443], [7.189, 5.246, 9.829], [6.806, 9.687, 14.019], [4.197, 5.239, 9.72], [3.86, 3.095, 8.215], [1.38, 1.75, 6.786], [6.755, 5.609, 5.334], [2.803, 3.631, 12.279], [4.544, 7.752, 9.524], [10.026, 8.776, 5.34], [5.055, 3.831, 6.075], [6.537, 4.051, 12.12], [8.503, 0.704, 10.093], [8.08, 2.36, 7.781], [4.429, 6.572, 10.629], [9.893, 5.94, 11.479], [10.455, 7.368, 12.013], [10.437, 7.407, 7.539], [2.022, 6.371, 14.288], [5.292, 5.45, 6.007], [2.692, 6.386, 6.358], [2.748, 0.987, 9.437], [8.342, 5.941, 8.967], [5.792, 6.504, 11.512], [9.718, 5.786, 9.856], [0.071, 2.704, 6.7], [8.96, 0.892, 5.723], [1.889, 4.112, 9.788], [1.379, 0.685, 11.769], [0.401, 4.76, 11.918], [10.102, 8.87, 11.535], [9.948, 10.167, 6.191], [8.339, 5.241, 7.526], [8.464, 3.611, 5.508], [7.518, 1.519, 9.077], [8.597, 9.333, 11.898], [0.464, 10.002, 12.35], [2.703, 0.987, 12.703], [4.161, 2.634, 6.693], [5.199, 0.071, 7.841], [8.218, 5.172, 5.907], [0.951, 0.298, 6.188], [2.693, 2.35, 6.021], [10.4, 7.28, 5.908], [2.547, 5.174, 7.451], [3.906, 0.121, 8.82], [10.303, 8.798, 9.924], [8.208, 7.57, 8.808], [5.4, 6.366, 7.374], [3.919, 6.022, 5.324], [6.625, 0.3, 8.549], [1.715, 1.569, 8.35], [5.114, 1.981, 12.472], [4.995, 1.237, 6.715], [9.597, 8.398, 8.539], [3.162, 4.442, 8.779], [3.12, 7.67, 7.252], [1.366, 6.71, 5.507], [6.985, 5.428, 11.433], [10.504, 9.246, 19.06], [2.617, 9.606, 24.87], [2.618, 6.109, 24.874], [8.856, 6.057, 20.963], [9.686, 8.03, 17.548], [2.615, 2.606, 24.871], [2.029, 9.566, 18.915], [0.99, 6.07, 21.147], [4.893, 0.805, 20.786], [10.518, 6.456, 16.2], [5.961, 9.03, 16.354], [8.49, 7.932, 19.38], [1.312, 1.007, 19.341], [5.022, 4.359, 22.861], [8.861, 9.659, 21.142], [10.272, 4.364, 22.86], [3.768, 7.857, 24.446], [6.115, 9.593, 21.21], [3.652, 6.18, 20.943], [10.275, 7.856, 22.861], [0.974, 9.546, 21.227], [3.764, 0.857, 24.443], [7.543, 0.859, 23.057], [9.998, 5.071, 17.592], [1.182, 9.607, 23.341], [6.433, 6.108, 23.345], [10.076, 7.895, 20.725], [4.636, 7.938, 20.666], [10.268, 0.863, 22.858], [2.297, 4.359, 23.056], [10.308, 9.611, 24.809], [10.306, 2.611, 24.811], [6.127, 6.086, 21.221], [10.31, 6.108, 24.816], [8.361, 0.786, 15.46], [3.338, 8.104, 15.381], [10.173, 0.753, 20.732], [9.988, 4.307, 20.809], [7.547, 4.36, 23.055], [3.598, 2.308, 20.377], [8.855, 2.646, 21.069], [3.347, 10.185, 17.496], [5.018, 0.858, 22.861], [7.869, 6.108, 24.874], [5.059, 9.609, 24.818], [9.632, 3.482, 16.308], [4.807, 4.459, 20.753], [9.014, 0.859, 24.442], [5.995, 7.788, 19.255], [5.059, 6.106, 24.814], [9.018, 7.858, 24.445], [2.302, 7.858, 23.055], [3.764, 4.356, 24.445], [7.866, 2.61, 24.872], [7.549, 7.857, 23.057], [6.429, 2.61, 23.344], [7.868, 9.607, 24.871], [7.432, 2.605, 19.589], [1.207, 8.554, 17.062], [6.43, 9.607, 23.346], [2.544, 2.54, 17.68], [3.649, 9.833, 20.331], [1.179, 2.609, 23.342], [6.088, 2.644, 21.206], [9.016, 4.359, 24.444], [2.293, 0.858, 23.054], [7.394, 6.138, 19.514], [1.181, 6.109, 23.345], [8.713, 0.938, 19.298], [7.523, 9.731, 19.616], [5.024, 7.864, 22.864], [5.056, 2.608, 24.813], [7.172, 2.588, 17.409], [7.699, 1.546, 12.364], [4.197, 9.605, 16.067], [8.117, 2.568, 15.951], [10.692, 6.658, 18.902], [6.159, 4.403, 19.292], [7.606, 9.551, 15.713], [2.847, 7.76, 19.344], [4.746, 6.015, 14.087], [5.271, 10.182, 13.152], [1.795, 7.008, 16.229], [0.93, 2.678, 21.175], [8.806, 8.345, 15.42], [3.139, 4.436, 19.504], [6.185, 0.868, 19.284], [3.244, 6.715, 11.731], [8.401, 6.275, 17.583], [3.516, 7.034, 13.611], [4.289, 8.716, 13.036], [7.228, 3.361, 14.764], [2.29, 5.93, 17.509], [6.188, 10.237, 11.454], [8.14, 9.577, 17.514], [4.505, 0.302, 14.749], [11.228, 4.07, 19.048], [8.712, 4.269, 19.094], [2.117, 2.746, 19.287], [2.166, 6.06, 19.564]]}, "run_times": ["melt and quench of 2 cells with the learned potential PET-MAD, 64 runs (172 atoms): 2,129 to 6,232 s each on 4 vCPUs (AMD EPYC, Intel Xeon).", "r²SCAN relaxation, 128 runs (172 atoms): 163 to 1,168 s each on 16 vCPUs (AMD EPYC, Intel Xeon).", "HSE06 single point, 4 runs (172 atoms): 788 to 1,011 s each on 16 vCPUs (AMD EPYC)."]}